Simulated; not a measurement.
{"formula": "Na2CuP2O7", "space_group": "P2_1/c", "property": "effective masses", "method": {"name": "r²SCAN without spin–orbit coupling or phonons, as the bare bands' conductivity masses, averaged over each edge's carriers at 300 K", "program": "The DFT code and BoltzTraP2 26.3.1"}, "notes": ["A carrier's mass is the harmonic mean over directions.", "The distance to the next band is the least at one k-point, among the states within 0.1 eV of the edge.", "A density-of-states mass is that of one band with both spins which would hold as many carriers.", "The moments are held in their order, which a real crystal may have lost at 300 K. Another order, even of nearly the same energy, can halve or double a heavy mass.", "Values are capped at 50 mₑ. A heavier mass is only rough, and the interpolation's noise can make it far too light.", "Coordinates of k are in the reciprocal axes of the conventional cell.", "The remaining notes are on the crystal's structure and ground state.", "A real form can lie above another if it is made at high pressure or temperature. DFT can also misrank two forms, as r²SCAN puts rutile above anatase, and hcp Co above bcc.", "r²SCAN can choose the wrong magnetic order, or give one to a crystal that really has none."], "caution": "Some of these results are doubtful; see the notes after them.", "values": {"electron_mass_mₑ": 8.9, "electron_masses_by_direction_mₑ": {"along a": 3.1, "normal to the ab plane": "over 50", "along b": "over 50"}, "electron_density_of_states_mass_mₑ": 8.2, "effective_density_of_conduction_states_at_300_K_per_cm3": 5.9e+20, "conduction_bottom_at": "zone-boundary point k = (0.5, 0, 0)", "distance_to_the_next_conduction_band_of_its_spin_eV": 0.0, "distance_to_the_conduction_bottom_of_the_other_spin_eV": 3.09, "hole_mass_mₑ": 43, "hole_masses_by_direction_mₑ": {"along a": 20, "along b": "over 50", "normal to the ab plane": "over 50"}, "hole_density_of_states_mass_mₑ": 15, "effective_density_of_valence_states_at_300_K_per_cm3": 1.5e+21, "valence_top_at": "Γ", "distance_to_the_next_valence_band_of_its_spin_eV": 0.0, "distance_to_the_valence_top_of_the_other_spin_eV": 0.04}, "structure": {"cell": {"a": 5.083, "b": 13.442, "c": 9.945, "beta": 117.69}, "sites": [["Na", "4e", 0.0798, 0.2092, 0.3464], ["Na", "4e", 0.4135, 0.113, 0.1313], ["Cu", "4e", 0.4431, 0.1557, 0.7408], ["P", "4e", 0.0208, 0.5355, 0.7255], ["P", "4e", 0.2288, 0.6781, 0.9562], ["O", "4e", 0.0861, 0.569, 0.2902], ["O", "4e", 0.0785, 0.2223, 0.5854], ["O", "4e", 0.1733, 0.5627, 0.9066], ["O", "4e", 0.2276, 0.114, 0.8515], ["O", "4e", 0.2626, 0.5506, 0.676], ["O", "4e", 0.3558, 0.7243, 0.8575], ["O", "4e", 0.4356, 0.6841, 0.1233]], "relaxed_in": "r²SCAN", "starting_structure": "a measured one from the Crystallography Open Database"}, "ground_state": {"method": "r²SCAN", "program": "dft", "energy_above_hull_meV_per_atom": 6, "magnetic_order": "ferromagnetic", "kind_of_order_is_decided_in_this_method": false}, "notes_on_the_results": {"notes": ["Electrons, whose edge lies at the zone-boundary point k = (0.5, 0, 0): 3.08 mₑ along a, 150 normal to the ab plane and 210 along b, with a harmonic mean of 8.94. Their density-of-states mass, that of one band with both spins which would hold as many carriers as all their valleys do, is 8.20 mₑ. At the edge's own wavevector, the next band of its spin lies 0.02 eV higher. Among the states within 0.1 eV of the edge, that vertical distance falls to zero. The other spin's edge lies about 3.09 eV higher.", "Holes, whose edge lies at Γ: 20.5 mₑ along a, 88 along b and 100 normal to the ab plane, with a harmonic mean of 42.9. Their density-of-states mass, that of one band with both spins which would hold as many carriers as all their valleys do, is 15.0 mₑ. At the edge's own wavevector, the next band of its spin lies 0.03 eV lower. Among the states within 0.1 eV of the edge, that vertical distance falls to zero. The other spin's edge lies about 0.04 eV lower.", "HSE06 puts the valence top at zone-boundary point k = (0.5, 0, −0.5), so the holes' masses may differ from these.", "The gap of these bands, 1.84 eV, is well under HSE06's, 4.14, but HSE06 can overstate the gaps of such compounds, so either may be the nearer.", "The remaining notes are on the crystal's structure and ground state.", "The crystal lies 6 meV per atom above another structure of this formula, a measured one (COD 1004113) in space group C2/c.", "The magnetic order is undecided, since the lowest states are too close to rank with confidence.", "The gap depends on the order: in r²SCAN and on the same k-points, another state, with opposed spins and no net moment, has a gap that is 0.06 eV wider.", "Without a U, the gap in r²SCAN of a compound with moments on an open d shell can be several times too narrow."], "on_the_method": {"known_error": "We have no test on magnets or on bands as narrow as its electrons' and holes', whose masses depend strongly on the functional, and whose real carriers often hop as small polarons."}}, "run_times": {"this_property": ["r²SCAN single point with band energies, 6 runs (48 atoms, 72 k-points, spin-polarised): from 54 s (bands at 36 k-points) to 2.7 min (bands at 182 k-points) on 16 vCPUs (AMD EPYC), summing to 13 min.", "BoltzTraP2, band interpolation and Boltzmann transport (48 atoms, 18 bands, 178 irreducible k-points): 6 s on 4 vCPUs (AMD EPYC).", "Together these used 3.5 vCPU-hours."]}}